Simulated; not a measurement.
{"formula": "Ag2HgGeSe3S", "space_group": "Cm", "property": "piezoelectric response", "method": {"name": "r²SCAN+rVV10, from the Berry phases and stresses of strained cells, the Born charges and the vibrations at Γ, at 0 K, with the response to a field in r²SCAN", "program": "dft", "known_error": "In our tests of r²SCAN on three crystals like wurtzite, d₃₃ was 2 to 20% from the measured one, and a soft crystal's coefficients, or those whose electrons' and atoms' parts largely cancel, can be much further off."}, "notes": ["The coefficients are the independent ones of one domain, in Voigt's notation, with x along a and y in the plane of a and b. e is for a held strain, and d for a free crystal.", "The values leave out spin–orbit coupling.", "The remaining notes are on the crystal's structure and ground state.", "The ground state's two gaps alone don't show whether spin–orbit coupling has inverted the bands.", "r²SCAN+rVV10 puts Cu's and Ag's filled d levels too high, so such a compound's gap is typically 0.6 to 1.1 eV too narrow, and can close."], "caution": "Some of these results are doubtful; see the notes after them.", "structure": {"cell": {"a": 8.22, "b": 8.215, "c": 7.163, "beta": 124.36}, "sites": [["Ag", "4b", 0, 0.2247, 0], ["Hg", "2a", 0.5639, 0, 0.4905], ["Ge", "2a", 1.0341, 0, 0.4805], ["Se", "2a", 0.6824, 0, 0.2178], ["Se", "4b", 0.1245, 0.2282, 0.7252], ["S", "2a", 0.1595, 0, 0.276]], "relaxed_in": "r²SCAN+rVV10", "starting_structure": "a calculated one from the Open Quantum Materials Database"}, "values": {"largest_longitudinal_e_C_per_m2": null, "largest_longitudinal_d_pC_per_N": null, "largest_shear_d_pC_per_N": null, "size_of_hydrostatic_d_pC_per_N": null, "largest_longitudinal_g_mV_m_per_N": null, "largest_thickness_coupling_k2_percent": null, "largest_shear_thickness_coupling_k2_percent": null, "largest_clamped_film_e31f_C_per_m2": null, "largest_harvesting_figure_GPa": null, "e_C_per_m2": null, "d_pC_per_N": null}, "ground_state": {"method": "r²SCAN+rVV10", "program": "dft", "energy_above_hull_meV_per_atom": 23, "magnetic_order": "none"}, "notes_on_the_results": {"notes": ["The numbers that follow are only as calculated, and are too unsure to count as results. In r²SCAN+rVV10 the least direct gap is only 0.30 eV, which is too small for us to rely on the response to a field. The response to a field didn't converge with the k-points. The DFT code puts the error of ε∞ at 1.3. A small error in the forces would change the coefficients e by more than a quarter, mostly through the vibration at 9 cm⁻¹. That vibration's kinetic energy is 50% Ag, 32% Hg and 16% Se.", "Piezoelectric stress coefficients, with x along a and y in the plane of a and b: e₁₁ = 0.52, e₁₂ = −0.61, e₁₃ = −0.25, e₁₅ = −0.31, e₂₄ = −0.11, e₂₆ = −0.26, e₃₁ = −0.04, e₃₂ = 0.07, e₃₃ = −0.18 and e₃₅ = 0.03 C/m².", "Elastic constants, with the atoms free and no field: C₁₁ = 68.9, C₁₂ = 33.8, C₁₃ = 44.6, C₂₂ = 58.0, C₂₃ = 33.1, C₃₃ = 52.8, C₄₄ = 6.9, C₅₅ = 19.3, C₆₆ = 5.6, C₁₅ = 1.7, C₂₅ = 3.5, C₃₅ = 2.1 and C₄₆ = −3.8 GPa.", "The longitudinal e is largest in size along (x, y, z) = (−0.96, 0.00, 0.29), at −0.61 C/m². Of that, +0.49 comes from the electrons with the atoms held, and −1.10 from the atoms' shifts.", "A plate's most nearly longitudinal thickness vibration has a coupling k² of up to 4.1%, with the plate's normal along (x, y, z) = (−0.95, 0.00, 0.30). Along it, the static permittivity with the cell held is 14.6, and the stiffness against stretching is 69 GPa. A shear thickness vibration's k² is too unsure to count as a result, since a small error in the forces would change it by more than a quarter.", "In a film that its substrate holds in the plane, the transverse coefficient e₃₁,f, which is the charge on its faces for a stretch in the plane, is up to 0.88 C/m² in size, with the film's normal along (x, y, z) = (−0.95, 0.00, 0.30). The harvesting figure e₃₁,f²/ε is up to 5.8 GPa, with the normal along (x, y, z) = (−0.93, 0.00, 0.37), where the film's relative permittivity is 14.9.", "The strain coefficients d are too unsure to count one by one, since together they would change by more than a quarter with C₁₁, C₂₂, … C₆₆ each 1 GPa stiffer and the vibrations stiffer by their likely error. Most of that change comes from the vibrations, the lowest of which is at 9 cm⁻¹. So stiffened, the largest longitudinal d would be 22.8 pC/N, a plate's largest voltage coefficient g would be 146 mV m/N and the largest shear coefficient would be 35.7 pC/N. The hydrostatic coefficient is too unsure to count as a result, since a small error in the forces would change it by more than a quarter.", "Those oversensitive figures came out as follows: the shear k² 13.9%, the largest longitudinal d 46.9 pC/N, a plate's largest g 240.5 mV m/N, the largest shear coefficient 113.6 pC/N and the hydrostatic coefficient 6.1 pC/N.", "The remaining notes are on the crystal's structure and ground state.", "The crystal's relaxation moved far from the starting structure."]}, "run_times": {"this_property": ["r²SCAN+rVV10 finite-difference Γ-point phonons with their ground state, 2 runs (8 atoms): 4.5 min (200 k-points) and 22 min (800 k-points) on 16 vCPUs.", "r²SCAN DFPT permittivity and Born charges with their ground state, 2 runs (8 atoms): 15 min (200 k-points, 1,280-point k-mesh for the field's response in a reduced basis) and 19 min (800 k-points, 2,352-point k-mesh for the field's response in a reduced basis) on 16 vCPUs.", "r²SCAN+rVV10 single point with Berry-phase polarisation, 9 runs (8 atoms, 448 k-points): 40 s to 1.9 min each on 16 vCPUs, summing to 10 min.", "Together these used 19 vCPU-hours."]}}